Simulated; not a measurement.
{"title": "A matched pair for the selective deposition of Ru: Ru(acac)₂(CO)₂, with aniline as the inhibitor, on TiN(100) and on Si₃N₄", "precursor": "Ru(acac)₂(CO)₂ [bis(acetylacetonato)dicarbonylruthenium]", "inhibitor": "aniline", "co-reactant": "H₂ [hydrogen]", "series": ["Selective deposition: each precursor, after aniline, on two surfaces. The first is bare TiN(100), and the second is amorphous Si₃N₄ with 4.3 NH₂ and 4.3 NH per nm²", "Selective deposition: Ru(acac)₂(CO)₂ [bis(acetylacetonato)dicarbonylruthenium], after each inhibitor, on two surfaces. The first is bare TiN(100), and the second is amorphous Si₃N₄ with 4.3 NH₂ and 4.3 NH per nm²"], "method": "Plane-wave PAW DFT, on periodic slabs. Learned potentials quenched any glass and proposed the poses and paths, and r²SCAN+rVV10 refined the lowest, so it gives the structures, bond lengths and charges. The other functionals' energies are single points on those structures, with hybrids only where the slab has a gap. A lower pose or path may exist, and only a few sorts of first reaction were searched. On a layer those were up to three sorts at what is left of the surface, and one attack on the inhibitor.", "known_errors": "Such calculations failed our test of whether they predict a measured selectivity. A kinetic rule, which we fixed beforehand, turned their energies into a call of growth on one surface, on the other, or with no selectivity. It was right for 22 of 50 published cases (44%), where always saying “no selectivity” is right for 25. Of the 25 selective cases it got 6 and had 3 backwards, and it called 9 of the other 25 selective. Where all the functionals agreed it was right for 19 of 38. On 24 further cases it got 11, as does that same guess. This tests the slabs, the energies and that rule together, and says nothing of any one energy's accuracy. The simpler comparisons of rates that are given here weren't tested themselves, and neither they nor the methods' agreement should be read as a forecast of whether or where a film grows. Each surface is one small, ideal patch, which is taken to stay as it is. A rate is that of the most reactive site that was found, however scarce, so a face with few such sites can seem as reactive as one with many. Steps, grain boundaries, dirt, later reactions, the precursor's decomposition in the gas and the growth of nuclei are left out, so a ratio of first steps' rates isn't a film's selectivity. This method's transition states missed our check against measurements: r²SCAN+rVV10 put 18 of 19, mostly of small molecules on silicon and metals, lower against the gas than experiments do, and was off by 0.38 eV on average (76% of their mean size, or 3.7 decades in a rate at 250 °C), and rev-vdW-DF2 by 0.30 eV (59%). A second check judged r²SCAN+rVV10's mean errors by pass marks that we fixed beforehand. Its measurements are mostly of small molecules, and its desorptions mostly of weakly bound ones, near 200 K. The 55 free-energy barriers to desorption from metals were 22% off, mostly too high, which passes, but is no better than guessing one value for all (rev-vdW-DF2 was 30% off, mostly too low, and misses). Without Au and Ag r²SCAN+rVV10's error is 32%, which would miss. The 31 on bare oxides and graphite were 18% off, which passes (rev-vdW-DF2 was 29% off, and misses). The 20 prefactors of desorption were 1.5 decades off, mostly too high, which only just passes, but is no better than guessing one value for all. The 16 free-energy barriers to a first reaction on metals were 26% off, mostly too low, which misses (rev-vdW-DF2 was 26% off, mostly too low, and misses). The 14 free-energy barriers to a layer's decomposition on metals were 51% off, mostly too high, which misses, and is no better than guessing one value for all (rev-vdW-DF2 was 50% off, and misses). The worst was four times too high, in a perfect layer that left its fragments no free site, and 3 more layers gave no value. The 10 chances that a precursor reacts at a collision were 4.2 decades off, too high in 8, which misses, and is no better than guessing one value for all (rev-vdW-DF2 was 4.0 decades off, too high in 8, and misses). About half of those references are our estimates from the dose that saturates a face, whereas the calculation is for its best site. The 12 chances that H₂ or CH₄ reacts at a collision with a metal were 1.6 decades off, too high in 12, which passes (rev-vdW-DF2 was 1.0 decades off, too high in 10, and passes). The 43 full layers' densities were 27% off, which misses. On metals the outcome was right for 42 of 43 molecules that react on heating, and 18 of 27 that leave whole, which misses. Another 5 of its slowest cases hadn't ended. No rate was checked for a precursor of Mo, Ru or Hf, on a native oxide, or for any precursor on a layer. The Si₃N₄ slab isn't in its lowest form. The values here count from the slab as it was prepared, unless they say otherwise.", "definitions": "Energies are electronic ones, in eV, with no zero-point term. A binding energy, a top and a reaction energy count from the surface and the molecule apart, and are negative where they lie lower. A reaction's top is its highest saddle, or what stands in for one, and its products may lie higher still. Its barrier is that top above the whole molecule's bound state, as it's given. No barrier was searched between that state and the gas or a path's start, so the desorption barrier is taken as the binding's size. A reaction's values are those of the site where its path was followed, and its product may lie lower at another. A table of the fastest reaction's rates takes each method's own fastest at each temperature. But on a layer each reaction's way in from the gas was followed too, and gives the top where it's the harder step. A layer's loss counts from the intact layer, with any co-reactant apart. It's that of one of the better-held molecules, so a weaker one may go sooner, and the last ones later. A method that has no value for it is given r²SCAN+rVV10's in the fates. Those and the uptakes are a freshly dosed layer's, before any co-reactant. A star marks what is bound to the surface, and ·H a molecule or ligand that has taken up a hydrogen.", "rates": {"about": "Rates are by transition-state theory, from each named method's energies on r²SCAN+rVV10's structures, with a value for each temperature. The spread is the range of the methods' logarithms. rev-vdW-DF2 and optB88-vdW are close kin, so their agreement shows little. Gases are ideal, with their translation, rigid rotation, symmetry number and spin. Calculated vibrations are r²SCAN+rVV10's harmonic ones, of the whole molecule and of the surface's light atoms that it engages. A small imaginary one counts as real, and any under 50 cm⁻¹ is raised to that. Estimated vibrations come from a rule of ours, which turns a gas's rigid motions into soft vibrations and is fitted to calculated ones, so their prefactors are only typical ones. On 919 calculated states, most of them outside that fit, it misses the free energy's thermal part by 12% on average (about 13-fold in a rate at 280 °C), and by far more with bulky ligands, so it's shifted to match a like calculated state where there is one. For a bulky precursor that is bonded or reacting on an insulator's layer, that shift instead comes from fits of ours to how tightly its structure is held, made on about 4,000 calculated states. With each face left out in turn, they miss those states' thermal part by 5% on average (about threefold in a rate at 250 °C). They're less sure in the most crowded states, and at a top that is no saddle. On a conductor's layer the same fits are used, and are less sure, since they were made on insulators. They're corrected there by half of their mean miss on the clean face, for that precursor or else for others. Every site is taken to cover 0.2 nm², to match the calculated one, to ignore its neighbours and to trap each molecule that strikes it while it's empty. Desorption follows from that by detailed balance. “At once” marks a constant over kT/h, about 10¹³ s⁻¹, where this theory fails and no spread is given. A reaction's rate is how fast an unreacted site is converted for good, if that were its only reaction. A product can fall back until its by-product leaves, or until a further step uses it up, which is assumed to take a second. Only the time that a site spends unreacted is counted, so a rate can exceed that step's. A layer's group that leaves as a molecule counts as lost only once it's in the gas. An H atom that splits off an arriving molecule on a metal is assumed not to return. The rate includes the wait for a molecule, so it can't exceed the collisions, and methods that all reach that limit may still differ on the barrier. Tunnelling, other conformers and a weakly bound molecule's free gliding are left out, so the spread isn't the whole error. These are single steps on an ideal face, and not rates of growth.", "celsius": [150, 250, 350], "pressures_Pa": {"precursor": 10, "inhibitor": 100, "co-reactant": 100}}, "surfaces": {"TiN(100)": {"is": "bare TiN(100)", "work_function_eV": {"r²SCAN+rVV10": 2.78}}, "Si₃N₄": {"is": "amorphous Si₃N₄ with 4.3 NH₂ and 4.3 NH per nm²", "note": "This is one patch of 1.2 nm² of one glass, whose sites differ from each other and from other patches'. Its top has tetrahedra that share an edge, which may be unusually reactive.", "slab's_band_edges_from_the_vacuum_eV": {"r²SCAN+rVV10": {"highest_filled": -4.53, "lowest_empty": -0.76}, "HSE06-D3(BJ)": {"highest_filled": -5.15, "lowest_empty": -0.75}}}}, "precursor_on_the_clean_surfaces": {"Si₃N₄": {"cell": "2.33 nm², 210 atoms before the gas, 1×1 k-points and 540 eV", "doubts": ["Some of these results are doubtful; see the notes after them."], "whole_molecule": {"held_by": "3 hydrogen bonds between its O and the face's H", "shortest_distances_Å": {"its O to the face's H": 2.22}, "bader_charge_of_the_bound_molecule_e": -0.04, "binding_energy_eV": {"r²SCAN+rVV10": -1.04, "rev-vdW-DF2": -0.86, "optB88-vdW": -1.21, "HSE06-D3(BJ)": -1.15, "ωB97M-V": -1.18, "spread": "0.35 eV (34%)"}, "vibrations": "calculated", "desorption": {"log10_prefactor_per_second_at_250_C": 19.6, "log10_rate_constant_per_second": {"r²SCAN+rVV10": [8.4, 10.6, 12.0], "rev-vdW-DF2": [10.5, 12.3, "at once"], "optB88-vdW": [6.4, 8.9, 10.6], "HSE06-D3(BJ)": [7.1, 9.5, 11.1], "ωB97M-V": [6.7, 9.2, 10.8], "spread": [4.1, 3.4, null]}}}, "fastest_reaction_by_r²SCAN+rVV10_at_250_C": {"equation": "N–H* + Ru(acac)₂(CO)₂ → N–Ru(acac)(CO)₂* + Hacac", "doubts": ["Some of these results are doubtful; see the notes after them."], "sort": "exchange of its acac with the face's N–H", "lengths_at_its_top_Å": {"N–H, parting": 1.01, "H–O, forming": 2.15, "Ru–N, forming": 2.83}, "reaction_energy_with_the_by_product_in_the_gas_eV": {"r²SCAN+rVV10": 1.17, "rev-vdW-DF2": 1.06, "optB88-vdW": 0.96, "HSE06-D3(BJ)": 0.88, "ωB97M-V": 1.21, "spread": "0.33 eV (28%)"}, "desorption_barrier_of_the_by_product_eV": {"r²SCAN+rVV10": 1.16, "rev-vdW-DF2": 0.92, "optB88-vdW": 1.17, "HSE06-D3(BJ)": 1.04, "ωB97M-V": 1.27, "spread": "0.35 eV (30%)"}, "vibrations": "calculated", "log10_prefactor_per_second_at_250_C": 12.5, "notes_on_the_results": {"doubts": ["Its saddle is very loose, or another motion's."]}}, "other_reactions": [{"equation": "Ru(acac)₂(CO)₂ → RuC₁₂H₁₄O₆*, with new covalent bonds", "r²SCAN+rVV10": {"reaction_energy_eV": -0.84}}, {"equation": "Ru(acac)₂(CO)₂ → Ru(acac)₂(CO)* + CO", "doubts": ["Some of these results are doubtful; see the notes after them."], "r²SCAN+rVV10": {"reaction_energy_with_the_by_product_in_the_gas_eV": 0.08}, "notes_on_the_results": {"doubts": ["Its saddle is very loose, or another motion's."]}}], "notes_on_the_results": {"doubts": ["D3's coefficients for Ru switch near these structures, by a step of about 0.10 eV for each such atom, so HSE06-D3(BJ)'s values are less sure."]}}}, "inhibitor_on_the_clean_surfaces": {"TiN(100)": {"whole_molecule": {"held_by": "1 bond between its N and the face's Ti", "shortest_distances_Å": {"its N to the face's Ti": 2.37}, "bader_charge_of_the_bound_molecule_e": -0.05, "binding_energy_eV": {"r²SCAN+rVV10": -1.35, "rev-vdW-DF2": -1.16, "optB88-vdW": -1.31, "spread": "0.19 eV (14%)"}, "vibrations": "calculated", "desorption": {"log10_prefactor_per_second_at_250_C": 17.6, "log10_rate_constant_per_second": {"r²SCAN+rVV10": [2.8, 5.7, 7.6], "rev-vdW-DF2": [5.0, 7.5, 9.1], "optB88-vdW": [3.2, 6.0, 7.9], "spread": [2.2, 1.8, 1.5]}}}, "fastest_reaction_by_r²SCAN+rVV10_at_250_C": {"equation": "aniline → NHPh* + H*, by N–H scission, with the H going to the face's N", "doubts": ["Some of these results are doubtful; see the notes after them."], "sort": "scission of its N–H bond at the face's N", "lengths_at_its_top_Å": {"N–H, parting": 1.37, "H–N, forming": 1.25}, "bader_charge_of_the_gas's_atoms_at_its_end_e": -0.31, "vibrations": "calculated and estimated", "log10_prefactor_per_second_at_250_C": 12.7, "notes_on_the_results": {"doubts": ["By r²SCAN+rVV10 at 250 °C its H could return within a second, so its rate holds only if that H is carried off."]}}, "other_reactions": [{"equation": "aniline → C₆H₆N* + H*, by C–H scission, on the face's metal atoms", "doubts": ["Some of these results are doubtful; see the notes after them."], "notes_on_the_results": {"doubts": ["Its reaction energy is that of a lower form of the product, to which no way was calculated."]}}, {"equation": "aniline → C₆H₆N* + H*, by C–H scission, with the H going to the face's N", "notes_on_the_results": {"doubts": ["At 250 °C its product mostly falls back."]}}]}, "Si₃N₄": {"whole_molecule": {"held_by": "1 hydrogen bond between its H and the face's N", "shortest_distances_Å": {"its H to the face's N": 2.11}, "bader_charge_of_the_bound_molecule_e": -0.02, "binding_energy_eV": {"r²SCAN+rVV10": -0.89, "rev-vdW-DF2": -0.82, "optB88-vdW": -0.97, "HSE06-D3(BJ)": -0.98, "ωB97M-V": -0.91, "spread": "0.16 eV (18%)"}, "vibrations": "calculated", "desorption": {"log10_prefactor_per_second_at_250_C": 17.1, "log10_rate_constant_per_second": {"r²SCAN+rVV10": [7.8, 9.6, 10.8], "rev-vdW-DF2": [8.7, 10.3, 11.4], "optB88-vdW": [6.8, 8.8, 10.1], "HSE06-D3(BJ)": [6.8, 8.8, 10.1], "ωB97M-V": [7.6, 9.4, 10.7], "spread": [1.9, 1.5, 1.3]}}}, "fastest_reaction_by_r²SCAN+rVV10_at_250_C": {"equation": "aniline → NHPh* + H*, by N–H scission, opening one of the face's Si–N bonds", "sort": "scission of its N–H bond", "lengths_at_its_top_Å": {"N–H, parting": 1.36, "N–Si, parting": 1.89, "H–N, forming": 1.26, "N–Si, forming": 2.05}, "bader_charge_of_the_gas's_atoms_at_its_end_e": -0.46, "vibrations": "calculated", "log10_prefactor_per_second_at_250_C": 11.9}, "other_reactions": [{"equation": "NH₂* + aniline → NHPh* + NH₃", "r²SCAN+rVV10": {"reaction_energy_with_the_by_product_in_the_gas_eV": -0.27}}]}}, "inhibitor_layers": {"TiN(100)": {"form": "a layer of C₆H₆N from aniline, held by N–Ti bonds (aniline → C₆H₆N* + ½ H₂)", "doubts": ["Some of these results are doubtful; see the notes after them."], "molecules_in_the_cell": 8, "height_Å": 6.5, "bonds_to_the_face": {"N–Ti": {"for_each_molecule": 1.0, "mean_Å": 1.97}}, "share_of_the_face_hidden_from_above": 0.92, "widest_opening_from_above_Å": 0.9, "widest_opening_with_one_missing_Å": 2.0, "energy_of_adding_the_first_eV": {"r²SCAN+rVV10": -1.27, "rev-vdW-DF2": -0.99, "optB88-vdW": -1.19, "spread": "0.28 eV (22%)"}, "loss_by_H₂": {"equation": "C₆H₆N* + H₂ → aniline + H*", "note": "In r²SCAN+rVV10 its top is crossed far faster than this, and the rate is set by the escape of what leaves.", "reaction_energy_with_the_by_product_adsorbed_eV": {"r²SCAN+rVV10": -0.02, "rev-vdW-DF2": 0.06, "optB88-vdW": 0.09, "spread": "0.11 eV"}, "reaction_energy_with_the_by_product_in_the_gas_eV": {"r²SCAN+rVV10": 1.66, "rev-vdW-DF2": 1.6, "optB88-vdW": 1.86, "spread": "0.26 eV (16%)"}, "vibrations": "calculated", "log10_rate_per_molecule_per_second": {"r²SCAN+rVV10": [-11.3, -7.4, -4.8], "rev-vdW-DF2": [-10.7, -6.9], "optB88-vdW": [-13.8, -9.4, -6.5]}}, "notes_on_the_results": {"doubts": ["The program warned of the cell with 4 molecules (density in vacuum).", "The program warned of the cell with 5 molecules (density in vacuum).", "The program warned of the cell with 6 molecules (density in vacuum).", "The program warned of the cell with 7 molecules (density in vacuum).", "The program warned of the cell with 8 molecules (density in vacuum).", "The program warned of the cell with 9 molecules (density in vacuum).", "The program warned of the layer with a hole (density in vacuum)."]}}, "Si₃N₄": {"no_layer": "No layer was built, since by r²SCAN+rVV10 the whole molecule leaves within a second even at 100 °C, and no reaction that was found would leave a lasting product within an hour at 1 kPa and up to 400 °C."}}, "precursor_on_a_full_layer": {"TiN(100)": {"cell": "1.78 nm², with 264 atoms in the slab and its layer, 2×2 k-points and a cutoff of 540 eV", "not_searched": ["The clean face's reaction Ru(acac)₂(CO)₂ → Ru(acac)(CO)₂* + acac* wasn't searched here."], "whole_molecule": {"held_by": "no bond or hydrogen bond, going by distances", "shortest_distances_Å": {"its O to an inhibitor's H": 2.49}, "height_of_its_Ru_above_the_undisturbed_layer's_highest_heavy_atom_Å": 4.2, "bader_charge_of_the_bound_molecule_e": -0.02, "binding_energy_eV": {"r²SCAN+rVV10": -0.63, "rev-vdW-DF2": -0.53, "optB88-vdW": -0.8, "spread": "0.27 eV (43%)"}, "vibrations": "estimated", "desorption": {"log10_rate_constant_per_second": {"r²SCAN+rVV10": [12.5, "at once", "at once"], "rev-vdW-DF2": ["at once", "at once", "at once"], "optB88-vdW": [10.5, 12.1, 13.1]}}}}}, "precursor_on_a_layer_with_one_molecule_missing": {"TiN(100)": {"cell": "1.78 nm², with 251 atoms in the slab and its layer, 2×2 k-points and a cutoff of 540 eV", "not_searched": ["The clean face's reaction Ru(acac)₂(CO)₂ → Ru(acac)(CO)₂* + acac* wasn't searched here."], "whole_molecule": {"held_by": "no bond or hydrogen bond, going by distances", "shortest_distances_Å": {"its O to an inhibitor's H": 2.28}, "height_of_its_Ru_above_the_undisturbed_layer's_highest_heavy_atom_Å": 1.8, "bader_charge_of_the_bound_molecule_e": -0.05, "binding_energy_eV": {"r²SCAN+rVV10": -0.86, "rev-vdW-DF2": -0.64, "optB88-vdW": -1.05, "spread": "0.41 eV (48%)"}, "vibrations": "estimated", "desorption": {"log10_prefactor_per_second_at_250_C": 18.7, "log10_rate_constant_per_second": {"r²SCAN+rVV10": [9.8, 11.5, 12.7], "rev-vdW-DF2": [12.5, "at once", "at once"], "optB88-vdW": [7.5, 9.7, 11.1], "spread": [5.0, null, null]}}}, "fastest_reaction_by_r²SCAN+rVV10_at_250_C": {"equation": "[C₆H₆N]* + Ru(acac)₂(CO)₂ → [C₆H₆N]Ru(acac)₂(CO)* + CO, where the inhibitor's group is in square brackets", "sort": "an attack at a lone pair of the inhibitor's N", "lengths_at_its_top_Å": {"Ru–C, parting": 2.67, "Ru–N, forming": 2.9}, "reaction_energy_with_the_by_product_in_the_gas_eV": {"r²SCAN+rVV10": 1.37, "rev-vdW-DF2": 1.73, "optB88-vdW": 1.2, "spread": "0.53 eV (39%)"}, "desorption_barrier_of_the_by_product_eV": {"r²SCAN+rVV10": 0.12, "rev-vdW-DF2": 0.02, "optB88-vdW": 0.12, "spread": "0.10 eV (83%)"}, "vibrations": "estimated", "log10_prefactor_per_second_at_250_C": 9.7}, "other_reactions": [{"equation": "Ru(acac)₂(CO)₂ → C₁₂H₁₃O₆Ru* + H*, by C–H scission, with the H going to the face's N", "doubts": ["Some of these results are doubtful; see the notes after them."], "r²SCAN+rVV10": {"reaction_energy_eV": 0.99}, "notes_on_the_results": {"doubts": ["At 250 °C its product mostly falls back.", "Its saddle wasn't followed down to the reactants and the products."]}}]}}, "comparison": {"about": "These are calculated steps on ideal slabs, and no forecast of whether or where a film grows, even where the methods agree. A rule that we built on such steps called 22 of 50 published cases of selective deposition rightly (44%), where always saying “no selectivity” gets 25. What follows comes from the same states as the rates above. The precursor's uptake is how often an empty site gains it for at least a second. Where the bound molecule stays that long, every collision is assumed to count, less any that a calculated saddle before that state turns back. Otherwise it's the collisions times the chance of its likeliest reaction that leaves its central atom there. It has a range where a product can fall back or carry that atom off, or where the whole molecule, if it ignored its neighbours, would fill most sites but leaves within a second, as the further step that uses that state up takes a second or no time. Where r²SCAN+rVV10 has a by-product leave within that second, its calculated exit is the further step, and gives no range. By our own criterion the inhibitor stays where a lone molecule takes the layer's form within 100 s at 100 Pa, and then can't return to the gas within a second. A form that loses an H to a metal, or an acidic one to a bare metallic nitride's N or a metal's adsorbed O (whose hop to the metal is assumed), stays instead unless it's over 0.2 eV uphill in free energy, with that H adsorbed or gone as H₂ at 0.1 Pa, and always where we lack the H's energy. The layer is then taken to be complete, unless heat removes one of its molecules, or takes one over the top of a scission on a metal (other than a β hydrogen's), within a second, which may only thin it, and the precursor then has no rate. Nor has it where a form that wouldn't last crosses such a top, or loses one of two fragments other than H, sooner than it returns to the gas. Otherwise, where no form stays the surface is taken to be clean, though a few molecules may still break there, and where only another form does, whose layer wasn't calculated, the precursor has no rate. A layer is full by our own cut-off on what a further molecule gains, and a missing molecule's site is as it was before the inhibitor came. Further bonds, cross-links and reactions of a molecule's leftover ligands are left out, and only a few sorts of loss were searched. A form that has given off a by-product is assumed not to return, though on a hydroxylated oxide it might, by taking a neighbouring OH's proton.", "the_inhibitor's_fate": {"TiN(100)": {"note": "These leave out its decomposition, which has no calculated rate.", "r²SCAN+rVV10": ["stays unless it decomposes", "stays unless it decomposes", "stays unless it decomposes"], "rev-vdW-DF2": ["stays unless it decomposes", "stays unless it decomposes", "stays unless it decomposes"], "optB88-vdW": ["stays unless it decomposes", "stays unless it decomposes", "stays unless it decomposes"]}, "Si₃N₄": {"r²SCAN+rVV10": ["reacts too slowly to stay", "reacts too slowly to stay", "reacts too slowly to stay"], "rev-vdW-DF2": ["reacts too slowly to stay", "reacts too slowly to stay", "reacts too slowly to stay"], "optB88-vdW": ["reacts too slowly to stay", "reacts too slowly to stay", "reacts too slowly to stay"], "HSE06-D3(BJ)": ["reacts too slowly to stay", "reacts too slowly to stay", "reacts too slowly to stay"], "ωB97M-V": ["reacts too slowly to stay", "reacts too slowly to stay", "reacts too slowly to stay"]}}, "log10_of_the_precursor's_uptake_on_TiN(100)_over_that_on_Si₃N₄": {"without the inhibitor": {"r²SCAN+rVV10": [14.4, 12.2, 10.9], "rev-vdW-DF2": [13.9, 12.5, 11.6], "optB88-vdW": [11.7, 10.1, 9.0], "spread": [2.7, 2.4, 2.6]}}, "at_250_C": {"the inhibitor": "By r²SCAN+rVV10, on TiN(100) the inhibitor stays unless it decomposes, and on Si₃N₄ it reacts too slowly to stay. On TiN(100) the layer's form lasts only if the H that it loses is carried off. On TiN(100) no rate is given for the layer's loss by heat.", "without the inhibitor": "By r²SCAN+rVV10, on TiN(100) the precursor binds by 3.7 eV and stays, and is assumed to be taken up at every collision, which is an upper limit, as any barrier on its way in is left out. On TiN(100) its bound state already has a bond far longer than in the gas, and so is partly reacted. On Si₃N₄ the precursor is taken up by reacting (N–H* + Ru(acac)₂(CO)₂ → N–Ru(acac)(CO)₂* + Hacac), at about 10^-8 s⁻¹. On Si₃N₄ that reaction may have an easier way than the one that is given, so the rate may be too low. Its calculated uptake is at least tenfold faster on TiN(100) by all 3 methods."}}, "run_times": {"about": "Measured hours of all the calculations that this pair draws on, most of which other records share. A card is a GPU.", "programs": ["dft", "dft", "PET-MAD-S 1.6.0", "dft-python", "simple-dftd3 1.7"], "r²SCAN+rVV10": {"core_hours": 4120.83}, "rev-vdW-DF2": {"core_hours": 254.77}, "optB88-vdW": {"core_hours": 291.44}, "HSE06-D3(BJ)": {"core_hours": 107.56, "card_hours": 0.05}, "ωB97M-V": {"core_hours": 376.88, "card_hours": 0.1}, "searches, and other runs": {"core_hours": 1149.67, "card_hours": 0.34}}}